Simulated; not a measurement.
{"formula": "C6H8CuIN2", "space_group": "P2_1/c", "property": "effective masses", "method": {"name": "r²SCAN+rVV10 without spin–orbit coupling or phonons, as the bare bands' conductivity masses, averaged over each edge's carriers at 300 K", "program": "The DFT code and BoltzTraP2 26.3.1"}, "notes": ["A carrier's mass is the harmonic mean over directions.", "The distance to the next band is the least at one k-point, among the states within 0.1 eV of the edge.", "Spin–orbit coupling on its heavy atoms can change the masses markedly.", "Spin–orbit coupling splits a degenerate valence top, and can make the holes' density-of-states mass lighter.", "Values are capped at 50 mₑ. A heavier mass is only rough, and the interpolation's noise can make it far too light.", "Coordinates of k are in the reciprocal axes of the conventional cell.", "The remaining notes are on the crystal's structure and ground state.", "Another structure of this formula may hold other molecules, as an isomer does, and then isn't a form of the same compound.", "r²SCAN binds monovalent Cu in halides too weakly against divalent Cu and the metal, by 0.3 to 0.5 eV for each Cu atom in our tests against measurement. So it makes the real CuCl, CuBr and CuI unstable, and halides with less Cu too stable.", "r²SCAN+rVV10 puts Cu's and Ag's filled d levels too high, so such a compound's gap is typically 0.6 to 1.1 eV too narrow, and can close."], "caution": "Some of these results are doubtful; see the notes after them.", "values": {"electron_mass_mₑ": 3.1, "electron_masses_by_direction_mₑ": {"along b": 2.2, "at 5° from a": 3.2, "at 5° from the normal to the ab plane": 5.2}, "electron_density_of_states_mass_mₑ": 2.9, "effective_density_of_conduction_states_at_300_K_per_cm3": 1.2e+20, "conduction_bottom_at": "zone-boundary point k = (0.5, 0, 0)", "distance_to_the_next_conduction_band_eV": 0.0, "hole_mass_mₑ": 1.3, "hole_masses_by_direction_mₑ": {"at 2° from a": 0.43, "at 2° from the normal to the ab plane": 19, "along b": "over 50"}, "hole_density_of_states_mass_mₑ": 3.4, "effective_density_of_valence_states_at_300_K_per_cm3": 1.6e+20, "valence_top_at": "Γ", "distance_to_the_next_valence_band_eV": 0.0}, "structure": {"cell": {"a": 4.001, "b": 26.951, "c": 7.487, "beta": 95.84}, "sites": [["N", "4e", 0.215, 0.0878, 0.3027], ["N", "4e", 0.2532, 0.1811, 0.1473], ["H", "4e", 0.084, 0.1688, 0.7923], ["H", "4e", 0.0915, 0.5681, 0.4259], ["H", "4e", 0.219, 0.622, 0.6788], ["H", "4e", 0.2323, 0.699, -0.0205], ["H", "4e", 0.2859, 0.6841, 0.6097], ["H", "4e", 0.4316, 0.2399, 0.4557], ["H", "4e", 0.2449, 0.7317, 0.1858], ["H", "4e", 0.5251, 0.1158, 0.5167], ["Cu", "4e", 0.2251, 0.0188, 0.405], ["C", "4e", 0.0552, 0.0979, 0.1411], ["C", "4e", 0.0765, 0.1445, 0.0623], ["C", "4e", 0.0974, 0.6551, 0.6195], ["C", "4e", 0.3936, 0.1245, 0.3865], ["C", "4e", 0.4113, 0.1714, 0.3099], ["C", "4e", 0.3968, 0.7126, 0.0941], ["I", "4e", 0.305, 0.0284, 0.7517]], "relaxed_in": "r²SCAN+rVV10", "starting_structure": "a measured one from the Crystallography Open Database"}, "ground_state": {"method": "r²SCAN+rVV10", "program": "dft", "energy_above_hull_meV_per_atom": 181, "magnetic_order": "none"}, "notes_on_the_results": {"notes": ["Holes, whose edge lies at Γ: 0.43 mₑ at 2° from a, 19.1 at 2° from the normal to the ab plane and over 100000 along b, with a harmonic mean of 1.28. Their density-of-states mass, with all bands and valleys, is 3.43 mₑ. Two bands meet at the edge, to within 5 meV.", "The gap of these bands, 0.89 eV, is well under HSE06's with spin–orbit coupling, 1.69, so their edges may be other states than the real ones, or have other shapes.", "The remaining notes are on the crystal's structure and ground state.", "Its volume ends 7% smaller than in the measured structure from which it began. The calculation leaves out thermal and zero-point expansion.", "Another structure of this formula, a measured one (COD 7040838) in space group P2_1/c too but with its atoms arranged differently, lies 8 meV per atom below the crystal."], "on_the_method": {"known_error": "We have no test on bands as narrow as its electrons', whose masses depend strongly on the functional, and whose real carriers often hop as small polarons."}}, "run_times": {"this_property": ["r²SCAN+rVV10 single point with band energies, 7 runs (72 atoms, 32 k-points): from 17 s (bands at 1 k-point) to 89 s (bands at 320 k-points) on 16 vCPUs (AMD EPYC), summing to 7.0 min.", "BoltzTraP2, band interpolation and Boltzmann transport (72 atoms, 10 bands, 642 irreducible k-points): 10 s on 4 vCPUs (Intel Xeon).", "Together these used 1.9 vCPU-hours."]}}